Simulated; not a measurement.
{"formula": "MoFe4Ni15", "space_group": "P4/mmm", "property": "relaxed structure and formation energy", "method": {"name": "r²SCAN", "program": "dft", "known_error": "On magnetic metals in our tests, it missed measured formation enthalpies by 0.08 eV per atom and volumes by 2% on average. Its competing phases and elements may have used any of our builds. Put on one zero, their energies agreed within 0.13 meV per atom in nine of ten, but about one magnetic run in fifty ended in another state."}, "notes": ["A learned potential took the relaxation's first steps, and DFT finished it. No distortion of lower symmetry was looked for, except any that an order of spins or orbitals brings, so the crystal may be unstable against one.", "The hull is built from a list of measured and predicted phases of these elements, in the same method. Most of those were relaxed by a learned potential and then loosely by DFT, which in a few left the potential's cell as it was.", "In our tests the cohesive energies of 22 transition metals missed by 0.4 eV per atom on average, and a compound carries its elements' errors in proportion.", "The states at the Fermi level are averaged over about 0.1 eV.", "A label such as Fe1 counts that element's sites, in the structure's order.", "The formation energy is relative to bcc Mo, ferromagnetic bcc Fe and ferromagnetic fcc Ni.", "Our list of phases has no other structure of this formula, so none was compared.", "r²SCAN puts the magnetic metals Cr, Fe and Co too low in energy beside many of their compounds, so one that has been made can seem unstable, most of all where that element is among its competing phases. In our tests, the formation energies of CoSb, Co₂P, Zr₂Co, HfCo₂, FeGe, FeSi and Cr₃Si lay about 0.1 to 0.2 eV per atom above measured ones, but those of Pt's alloys with Cr or Fe (CrPt₃, FePt, FePt₃ and Fe₃Pt) lay about as far below.", "r²SCAN can give a metal moments that are too large, or that the real one lacks, and can choose the wrong order."], "caution": "Some of these results are doubtful; see the notes after them.", "values": {"formation_energy_eV_per_atom": -0.088, "energy_above_hull_meV_per_atom": 27, "cohesive_energy_eV_per_atom": 4.79, "band_gap_eV": 0.0, "states_at_fermi_level_per_eV_per_atom": 0.65, "unenhanced_sommerfeld_coefficient_mJ_per_K2_per_mol_of_atoms": 1.53, "density_g_per_cm3": 9.04, "volume_Å3_per_atom": 11.01, "magnetic_order": "ferromagnetic", "kind_of_order_is_decided_in_this_method": false, "net_moment_μB_per_formula_unit": 21.9, "dimensions_of_bonding": 3, "is_polar": false, "nearest_neighbours_Å": {"Fe–Ni": 2.46, "Ni–Ni": 2.48, "Mo–Ni": 2.5}, "neighbours": {"Mo": "12 Ni (4 at 2.50 and 8 at 2.54 Å) [cuboctahedron]", "Fe1 and Fe2": "12 Ni at 2.46 to 2.52 Å [cuboctahedron]", "Ni1": "4 Mo at 2.50 Å and 8 Ni at 2.54 Å [cuboctahedron]", "Ni2, Ni3, Ni4 and Ni6": "4 Fe at 2.46 to 2.50 Å and 8 Ni at 2.48 to 2.50 Å [cuboctahedron]", "Ni5": "8 Ni (2 at 2.49, 4 at 2.50 and 2 at 2.54 Å), 2 Fe at 2.52 Å and 2 Mo at 2.54 Å [cuboctahedron]"}, "shortest_distances_of_other_pairs_Å": {"Fe–Fe": 3.47, "Mo–Mo": 3.53, "Mo–Fe": 3.62}, "lowest_mixture_of_other_formulas": [{"formula": "FeNi3", "space_group": "Pm-3m", "share_of_atoms": 0.8, "formation_energy_eV_per_atom": -0.13, "structure_is_from": "the Materials Project"}, {"formula": "MoNi3", "space_group": "Pmmn", "share_of_atoms": 0.2, "formation_energy_eV_per_atom": -0.054, "structure_is_from": "the Materials Project"}], "energy_above_that_mixture_meV_per_atom": 27}, "structure": {"cell": {"a": 3.53, "c": 17.675}, "sites": [["Mo", "1a", 0, 0, 0], ["Fe", "2g", 0, 0, 0.2048], ["Fe", "2g", 0, 0, 0.4013], ["Ni", "1c", 0.5, 0.5, 0], ["Ni", "2e", 0, 0.5, 0.5], ["Ni", "2h", 0.5, 0.5, 0.2024], ["Ni", "2h", 0.5, 0.5, 0.4009], ["Ni", "4i", 0, 0.5, 0.103], ["Ni", "4i", 0, 0.5, 0.3021]], "relaxed_in": "r²SCAN", "before_relaxation": {"source": "a calculated one from the Alexandria database", "space_group": "P4/mmm", "cell": {"a": 3.566, "c": 17.781}, "sites": [["Mo", "1a", 0, 0, 0], ["Fe", "2g", 0, 0, 0.2052], ["Fe", "2g", 0, 0, 0.4015], ["Ni", "1c", 0.5, 0.5, 0], ["Ni", "2e", 0, 0.5, 0.5], ["Ni", "2h", 0.5, 0.5, 0.2025], ["Ni", "2h", 0.5, 0.5, 0.401], ["Ni", "4i", 0, 0.5, 0.1027], ["Ni", "4i", 0, 0.5, 0.302]]}}, "notes_on_the_results": {"notes": ["The magnetic order is undecided, since the lowest states are too close to rank with confidence."]}, "run_times": {"relaxation_and_ground_state": ["The learned potential PET-OMat, first guess at the structure, which DFT may not use (20 atoms): 8 s on 4 vCPUs (AMD EPYC).", "r²SCAN single point, 2 runs (20 atoms): 40 s (50 k-points, spin-polarised) and 40 s (256 k-points, light settings) on 4 vCPUs (Intel Xeon).", "r²SCAN single point, 31 runs (spin-polarised): from 25 s (20 atoms, 256 k-points, light settings) to 7.1 min (80 atoms, 64 k-points, light settings) on 16 vCPUs (Intel Xeon), summing to 55 min.", "r²SCAN relaxation (20 atoms, 256 k-points, spin-polarised, 5 steps): 55 s on 16 vCPUs (Intel Xeon).", "r²SCAN single point with band energies (20 atoms, 968 k-points, bands at 130 k-points, spin-polarised): 1.9 min on 16 vCPUs (Intel Xeon).", "Together these used 15 vCPU-hours."]}}